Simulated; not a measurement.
{"formula": "NiCuAl", "space_group": "Cmcm", "property": "electric field gradients and quadrupole couplings", "method": {"name": "r²SCAN", "program": "our DFT code", "known_error": "In our tests on 74 crystals, 83 quadrupole couplings of various elements lay typically 10% from the measured ones, and within 25% four times in five, though small ones can be far off."}, "notes": ["The gradients are for atoms at rest. Vzz is the tensor's principal value of largest size. A coupling is the size of eQVzz/h, for the isotope's tabulated quadrupole moment Q (Stone, IAEA, INDC(NDS)-0833, 2021).", "The gradient at Ni is less sure than the known error says. In our repeats of gradients over 0.3 × 10²¹ V/m² that passed our other checks, our DFT code's and VASP's sizes differed by over a quarter at 17 of 48 sites of Ni and 12 of 44 of Ir, against 4% of all others."], "caution": "Some of these results are doubtful; see the notes after them.", "values": {"sites": {"Ni": {"Vzz_1e21_V_per_m2": -1.95, "asymmetry": 0.29, "isotope": "61Ni", "quadrupole_coupling_size_MHz": 7.65, "highest_NQR_line_MHz": 3.88}, "Cu": {"Vzz_1e21_V_per_m2": -0.9, "asymmetry": 0.35, "Vzz_axis": "along c", "isotope": "63Cu", "quadrupole_coupling_size_MHz": 4.8, "highest_NQR_line_MHz": 2.45}, "Al": {"Vzz_1e21_V_per_m2": 0.5, "asymmetry": 0.56, "isotope": "27Al", "quadrupole_coupling_size_MHz": 1.79, "highest_NQR_line_MHz": 0.508}}}, "structure": {"cell": {"a": 3.075, "b": 11.824, "c": 3.853}, "sites": [["Ni", "4c", 0, 0.0771, 0.25], ["Cu", "4c", 0, 0.7473, 0.25], ["Al", "4c", 0, 0.4135, 0.25]], "relaxed_in": "r²SCAN", "starting_structure": "a calculated one from the Alexandria database"}, "ground_state": {"method": "r²SCAN", "program": "our DFT code", "energy_above_hull_meV_per_atom": 37, "magnetic_order": "none"}, "notes_on_the_results": {"notes": ["By Löwdin's projections, Cu's d orbitals hold 9.75 electrons, and dxy + dx²−y² − (dxz + dyz)/2 − dz² is −0.01, with z along the axis of Vzz. These counts move charge from anions to cations, so they compare only between sites with like neighbours, and to about 0.03 electron. A positive imbalance makes Vzz more positive, but uneven p orbitals, which aren't counted, often outweigh it.", "At Ni and Al, a coarser mesh of k-points may change the gradient by up to a quarter, or by 0.04 × 10²¹ V/m² where it is small.", "The remaining notes are on the crystal's structure and ground state.", "The crystal's relaxation moved far from the starting structure."]}, "run_times": {"this_property": ["Our DFT code, r²SCAN single point with electric field gradients (6 atoms, 5,390 k-points): 20 s on 16 vCPUs (AMD EPYC).", "Our DFT code, r²SCAN single point with electric field gradients (6 atoms, 2,646 k-points): 30 s on 4 vCPUs (AMD EPYC).", "Our DFT code, r²SCAN single point (6 atoms, 1,536 k-points): 25 s on 4 vCPUs (AMD EPYC).", "Together these used 9.0 vCPU-minutes."]}}